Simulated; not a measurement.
{"formula": "FeCoRh2", "space_group": "I-4m2", "property": "orbital make-up of the electronic states", "method": {"name": "r²SCAN, with Löwdin's projections of the states", "program": "our DFT code", "known_error": "In our tests on 61 crystals, our DFT code and VASP agreed within 0.05 eV on a centre and 1 point on a share nine times in ten, but another choice of orbitals often changes a share by 10 to 60% of itself, and typically moves a centre by 0.1 eV, or by 0.3 for an early metal's d and 0.7 for a metal's p."}, "notes": ["Our DFT code projects the states on free atoms' orbitals, made orthogonal by Löwdin's method, and our own script averages over energy, so counts and shares are approximate.", "A shell's centre is the mean energy of the middle 80% of its filled states, over all its element's atoms, and its marks are the means around their 10% and 90% points. Its count includes its share of the bonds, so a formally empty shell has one too.", "Energies are from the Fermi level, and states are counted down to −12 eV. A shell may have gaps between its marks, so its centre is a mean and needn't be a level. Weight in a distant band can pull a mark far out, and the centre too.", "Densities of states are of both spins, and are converged to about 5%, except beside narrow peaks and in dips. Those at the Fermi level are averaged over about 0.1 eV, so beside a steep edge they take in its tail.", "The rest of the states lies in shells that aren't named, such as most elements' outer s, or in no orbital, as between the atoms. Most metals' empty p shells aren't projected on, so their neighbours' counts and shares take in part of that weight.", "The remaining notes are on the crystal's structure and ground state.", "r²SCAN puts the magnetic metals Cr, Fe and Co too low in energy beside many of their compounds, so one that has been made can seem unstable, most of all where that element is among its competing phases.", "r²SCAN can give a metal moments that are too large, or that the real one lacks, and can choose the wrong order."], "caution": "The crystal's structure or ground state is in some doubt; see the notes after the results.", "structure": {"cell": {"a": 3.674, "c": 7.726}, "sites": [["Fe", "2a", 0, 0, 0], ["Co", "2c", 0, 0.5, 0.25], ["Rh", "2b", 0, 0, 0.5], ["Rh", "2d", 0, 0.5, 0.75]], "relaxed_in": "r²SCAN", "starting_structure": "a calculated one from the Alexandria database"}, "values": {"filled_shells": {"Fe 3d": {"electrons_per_atom": 6.5, "centre_eV": -3.22, "lower_mark_eV": -5.2, "upper_mark_eV": -0.7}, "Co 3d": {"electrons_per_atom": 7.6, "centre_eV": -2.82, "lower_mark_eV": -4.9, "upper_mark_eV": -0.7}, "Rh 4d": {"electrons_per_atom": 8.4, "centre_eV": -2.78, "lower_mark_eV": -5.1, "upper_mark_eV": -0.5}}, "states_at_the_fermi_level_per_eV_per_atom": 0.7, "mean_states_per_eV_per_atom_in_ranges_from_the_fermi_level": {"−1.5 to 0 eV": 1.32, "−0.3 to 0 eV": 1.33, "0 to 0.3 eV": 0.55, "0 to 1.5 eV": 0.83}, "shares_at_the_fermi_level_percent": {"Rh 4d": 48, "Co 3d": 23, "Fe 3d": 19, "the rest": 10}, "states_at_the_fermi_level_per_eV_per_atom_of_its_element": {"Fe 3d": 0.53, "Co 3d": 0.65, "Rh 4d": 0.68}}, "ground_state": {"method": "r²SCAN", "program": "our DFT code", "energy_above_hull_meV_per_atom": 97, "magnetic_order": "ferromagnetic"}, "notes_on_the_results": {"notes": ["Within 1.5 eV of the Fermi level the density of states, per eV and atom and averaged over about 0.1 eV, is highest (1.69) at −0.25 eV. Within 1.5 eV of the Fermi level it is lowest (0.52) at +0.15 eV.", "The remaining notes are on the crystal's structure and ground state.", "The ground state leaves out spin–orbit coupling, which is strong on Rh, and can change or remove the moments, and with them the order and any gap."]}, "run_times": {"this_property": ["Our DFT code, r²SCAN single point with density of states (4 atoms, 11×11×11 k-mesh, 20×20×20 k-mesh for the density of states, spin-polarised): 44 s on 16 vCPUs (Intel Xeon)."]}}